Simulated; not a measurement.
{"formula": "Rb3PaNp2Te6", "space_group": "C2/m", "property": "plasma frequency and Fermi velocity", "method": {"name": "r²SCAN+rVV10", "program": "The DFT code and BoltzTraP2 26.3.1", "known_error": "In our tests on 28 metals, its plasma frequencies missed the measured ones by 13% in the median and were mostly too high, most of all in the magnets Fe and FeSn, at 1.7 and 2.6 times the measured."}, "notes": ["BoltzTraP2 interpolated the bands from 999 irreducible k-points. The sums over the Fermi surface are at 300 K, without spin–orbit coupling. The plasma frequency is Drude's, unscreened. All electrons are taken to have one mean free path λ, which isn't calculated. Correlations that make electrons heavier are left out.", "In reality an actinide's 5f bands are much changed by spin–orbit coupling and by correlation, which are left out, so these figures are only a rough guide wherever those bands reach the Fermi level.", "These are the figures of the magnetic order that is given, and can change much with that order.", "The remaining notes are on the crystal's structure and ground state.", "Few compounds of Pa have been made, so a missing competing phase is likelier than usual.", "A partly filled 5f shell has several states in r²SCAN, and a calculation can end in one that is up to 0.1 eV per atom above the lowest, with another gap and another ranking of the magnetic orders. In our tests, r²SCAN's volumes for metals with moments on uranium, plutonium or americium ran from 6% too small to 15% too large.", "The ground state's moments on protactinium and neptunium are the spins alone, without the orbital moments that spin–orbit coupling brings. The real moments on protactinium and neptunium, and their order, may be quite different, and in many such metals they vanish.", "DFT can miss strong correlation in the 5f bands of protactinium and neptunium, so the real states at the Fermi level may be quite different.", "r²SCAN+rVV10 can give a metal moments that are too large, or that the real one lacks, and can choose the wrong order."], "caution": "The crystal's structure or ground state is in some doubt; see the notes after the results.", "structure": {"cell": {"a": 7.944, "b": 13.698, "c": 8.866, "beta": 107.21}, "sites": [["Rb", "2a", 0, 0, 0], ["Rb", "4g", 0, 0.3325, 0], ["Pa", "2d", 0, 0.5, 0.5], ["Np", "4h", 0, 0.1678, 0.5], ["Te", "4i", 0.239, 0, 0.7076], ["Te", "8j", 0.2353, 0.3349, 0.7078]], "relaxed_in": "r²SCAN+rVV10", "starting_structure": "a calculated one from the Alexandria database"}, "values": {"plasma_frequency_eV": 0.79, "rms_fermi_velocity_1e5_m_per_s": 1.34, "resistivity_times_mean_free_path_1e-16_ohm_m2": 126, "lowest_plasma_frequency_eV": 0.56, "highest_plasma_frequency_eV": 0.93, "resistivity_times_mean_free_path_along_best_axis_1e-16_ohm_m2": 83.4, "resistivity_times_mean_free_path_along_worst_axis_1e-16_ohm_m2": 267, "spin_polarisation_of_current_percent": 100}, "ground_state": {"method": "r²SCAN+rVV10", "program": "dft", "energy_above_hull_meV_per_atom": 10, "magnetic_order": "ferromagnetic", "kind_of_order_is_decided_in_this_method": false}, "notes_on_the_results": {"notes": ["The plasma frequency is 0.93 eV along b, 0.83 at 3° from a and 0.56 at 3° from the normal to the ab plane, with a root mean square of 0.79.", "The resistivity times λ is 83.4 × 10⁻¹⁶ Ω m² along b, 124 at 2° from a and 267 at 2° from the normal to the ab plane, with a harmonic mean of 126.", "The mean plasma frequency is 0.79 eV for the majority spin and 0.00 eV for the minority spin, which add in squares. In these sums the two spins have 0.51 and 0.00 states per eV and atom. With one relaxation time, the current's spin polarisation is 100%, in favour of the majority spin.", "The remaining notes are on the crystal's structure and ground state.", "The magnetic order is undecided, since the states that were compared may fill their orbitals differently."]}, "run_times": {"this_property": ["r²SCAN+rVV10 single point with band energies, 8 runs (12 atoms, 200 k-points, spin-polarised): from 18 min (bands at 320 k-points) to 38 min (bands at 499 k-points) on 16 vCPUs (Intel Xeon), summing to 3.6 h.", "BoltzTraP2, band interpolation and Boltzmann transport, 4 runs (12 atoms): from 2 s (10 bands, 55 irreducible k-points) to 5 s (12 bands, 999 irreducible k-points) on 4 vCPUs (AMD EPYC), summing to 11 s.", "Together these used 57 vCPU-hours."]}}